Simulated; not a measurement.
{"formula": "GaAlAs2", "space_group": "P-4m2", "property": "a dopant's or impurity's charge states, levels and formation energy", "of": {"defect": "Ba on Al's site"}, "series": ["Guests on Al's site in GaAlAs2 (P-4m2)", "Ba on Al's site in different crystals"], "results": {"r²SCAN": {"method": {"name": "r²SCAN supercell at one k-point, searched from several starting structures in PBEsol, corrected for its size, and set against HSE06's band edges, with the energies of the states that are stable or nearly so from a larger supercell of 96 atoms at four k-points", "program": "VASP 6.6.1 for the supercells and the alignment of the band edges, and our DFT code for the host's permittivities, gap in HSE06 and competing phases, with our own scripts for the search, the relaxations and the size correction", "known_error": "As it's run here, 23 levels of single acceptors were 0.20 eV from measured ones on average, or 48% of their mean depth, and mostly too deep. It gave no value for 1 more, which may be the harder ones. The tests of the method as it's run here weren't blind: the calculation, and our rules for which values count, were refined after results on those cases had been seen, though nothing was fitted to them. With earlier builds and no larger supercell, a blind test missed our pass mark on 15 acceptors, whose depths were 0.20 eV from measured ones on average (75% of the mean depth), and mostly too large. Localised holes have come out as much as 0.8 eV too deep, which for Zn in Ga₂O₃ was 108% of the measured depth. Formation energies were checked only for 8 interstitial 3d metals in Si, and were 0.43 eV (16%) from measured ones on average, and mostly too low.", "formation_energies": "They are VASP's, all raised by 0.01 eV, which is our DFT code's difference from it on single points at a charge of −1, each with its own elements. That is because VASP's PAW files here are lighter."}, "values": {"host_band_gap_in_HSE06_eV": 1.85, "stable_charges": [0, -1], "further_charges_may_be_stable": true, "transition_levels": [{"charges": "0/-1", "rests_on": "the carrier's orbital in the distorted cell without it, which avoids self-interaction", "above_valence_band_eV": 0.88, "below_conduction_band_eV": 0.97, "kind": "hole localised at the defect"}], "formation_energy_with_fermi_level_at_valence_band_top_eV": {"0": 3.51, "-1": 4.38}, "formation_energy_with_fermi_level_in_mid_gap_eV": 3.46, "growth_for_these_energies": {"favours_the_defect": "most", "chemical_potentials_from_elements_at_0_K_eV": {"Ba": -2.64, "Al": -1.1}, "in_equilibrium_with": ["solid AlAs from the Materials Project", "solid BaAs₃ from the Materials Project", "solid Ba₃Al₃As₅ from the Materials Project"]}, "unpaired_electrons": {"0": 1, "-1": 0}}, "bader_charges": {"method": "Bader's partition of r²SCAN's density in our DFT code, on VASP's structures and spins, in units of e. They are usually much smaller than formal charges.", "by_the_cell's_charge": {"+1": {"guest": 1.29, "atom_that_it_replaces": 2.11, "nearest_neighbours": [{"element": "As", "count": 4, "mean_charge": -1.15, "in_the_perfect_crystal": -1.45}]}, "−1": {"guest": 1.29, "atom_that_it_replaces": 2.11, "nearest_neighbours": [{"element": "Ga", "count": 1, "mean_charge": 0.69, "in_the_perfect_crystal": 0.79}, {"element": "As", "count": 4, "mean_charge": -1.31, "in_the_perfect_crystal": -1.45}]}}}, "second_code": {"method": "Our DFT code repeated the stable states in r²SCAN as single points on VASP's structures and spins, with its own PAW files and its own energies of the elements. It then searched each for a lower electronic state, with the spin free and the atoms held. The structures, the band edges, any change in a larger supercell and any hydrogen-like estimate are taken from the first calculation, so those aren't checked. For a localised carrier only the closed shell at its structure was repeated, since its energy is taken from that.", "levels_above_valence_band": {"(0/−1)": {"VASP_eV": 0.88, "dft_eV": 0.87, "difference_as_percent_of_the_gap": -0.3}}, "formation_energy_from_the_elements_in_mid_gap": {"VASP_eV": 1.91, "dft_eV": 1.92, "difference_as_percent": 0.3}, "search_by_charge": {"+1": "It found no state more than 0.05 eV lower.", "−1": "It found no state more than 0.05 eV lower."}}}, "HSE06": {"method": {"name": "HSE06 supercell at one k-point, with the atoms relaxed from where r²SCAN left them after a search in PBEsol, and corrected for its size, with r²SCAN's changes of energy in a larger supercell of 96 atoms at four k-points", "program": "Our DFT code, after the semilocal runs in VASP 6.6.1, with our own scripts for the search, the relaxations and the size correction", "known_error": "As it's run here, 22 levels of single acceptors were 0.12 eV from measured ones on average, or 29% of their mean depth. It gave no value for 2 more, which may be the harder ones. The tests of the method as it's run here weren't blind: the calculation, and our rules for which values count, were refined after results on those cases had been seen, though nothing was fitted to them. It usually binds a localised hole less deeply than the study in r²SCAN does."}, "values": {"host_band_gap_eV": 1.85, "stable_charges": [1, 0, -1], "transition_levels": [{"charges": "+1/0", "above_valence_band_eV": 0.27, "below_conduction_band_eV": 1.58}, {"charges": "0/-1", "above_valence_band_eV": 0.75, "below_conduction_band_eV": 1.1}], "capture_of_a_carrier": {"charge_before": 0, "captures": "electron", "zero_phonon_line_eV": 1.1, "relaxation_energy_eV": 0.32, "mean_phonon_energy_meV": 18, "huang_rhys_factor": null, "classical_barrier_to_nonradiative_capture_eV": 0.48, "emission_peak_if_radiative_eV": 0.78, "emission_width_at_300_K_eV": 0.31}}}, "DD-RSH-CAM": {"method": {"name": "DD-RSH-CAM supercell at one k-point, with the atoms relaxed from where r²SCAN left them after a search in PBEsol, and corrected for its size, with r²SCAN's changes of energy in a larger supercell of 96 atoms at four k-points", "program": "Our DFT code, after the semilocal runs in VASP 6.6.1, with our own scripts for the search, the relaxations and the size correction", "known_error": "As it's run here, 20 levels of single acceptors were 0.53 eV from measured ones on average, or 122% of their mean depth, and mostly too deep. We count that as a miss. It gave no value for 4 more, which may be the harder ones. The tests of the method as it's run here weren't blind: the calculation, and our rules for which values count, were refined after results on those cases had been seen, though nothing was fitted to them. Localised holes have come out over 1 eV too deep, which for Li in MgO is over 150% of the measured depth."}, "values": {"host_band_gap_eV": 2.01, "stable_charges": [1, 0, -1], "transition_levels": [{"charges": "+1/0", "above_valence_band_eV": 0.36, "below_conduction_band_eV": 1.65}, {"charges": "0/-1", "above_valence_band_eV": 0.83, "below_conduction_band_eV": 1.18}], "capture_of_a_carrier": {"charge_before": 0, "captures": "electron", "zero_phonon_line_eV": 1.18, "relaxation_energy_eV": 0.32, "mean_phonon_energy_meV": 18, "huang_rhys_factor": null, "classical_barrier_to_nonradiative_capture_eV": 0.57, "emission_peak_if_radiative_eV": 0.86, "emission_width_at_300_K_eV": 0.31}}}}, "agreement": "The functionals r²SCAN, HSE06 and DD-RSH-CAM agree that this defect can turn negative (an acceptor level), but not on whether it can also turn positive (a donor level): in r²SCAN it is stable at a charge of 0 and −1; in HSE06 and DD-RSH-CAM at +1, 0 and −1. A level counts here however deep it is, and needn't dope the crystal. In r²SCAN a state at a disputed charge isn't counted, so that difference may not be real. Further charges may be stable in r²SCAN. Of the levels that can be compared, (0/−1) differs most: r²SCAN, HSE06 and DD-RSH-CAM put it 48%, 41% and 41% of the way up their gaps, and differ by 7% of the gap. These results aren't independent: the hybrids start from r²SCAN's structures and spins, or from each other's, and try no other charge, and r²SCAN takes HSE06's band edges.", "formation_energy_from_the_elements_in_mid_gap": {"about": "The guest comes from its element at 0 K, and any atom that it replaces returns to its own, so no compound limits their chemical potentials. The Fermi level is in the middle of HSE06's gap, and each method has its own lowest charge there. The elements have r²SCAN's structures and magnetic orders in each method, but for weak moments and moves worth under 0.05 eV, and any change that r²SCAN found in a larger supercell is added in each. Unless it's noted otherwise, the r²SCAN and rev-vdW-DF2 values are VASP's, shifted by our DFT code's difference from it on single points in r²SCAN. The HSE06 value comes from the same code and supercells as its levels, with no dispersion forces. The rev-vdW-DF2 value comes from single points in VASP on r²SCAN's structures and spins, at each charge within 0.5 eV of the lowest in r²SCAN. HSE06's and rev-vdW-DF2's formation energies haven't been checked against measurements.", "r²SCAN": {"program": "VASP, shifted towards our DFT code", "charge": -1, "energy_eV": 1.92}, "HSE06": {"program": "our DFT code", "charge": -1, "energy_eV": 2.06, "by_charge_with_fermi_level_at_valence_band_top_eV": {"+1": 1.96, "0": 2.23, "−1": 2.98}}, "rev-vdW-DF2": {"program": "VASP, shifted towards our DFT code", "charge": -1, "energy_eV": 1.83}, "agreement": {"on_the_sign": "they agree", "spread_eV": 0.23, "spread_as_percent_of_the_mean_size": 12}}, "explaining_quantities": {"about": "These are for the first supercell, and the charges that came out stable, except those whose energy is only an estimate. Each functional relaxes from the last one's structure, and stops once it's predicted to gain under 8 meV more (16 in r²SCAN, after its first step), so distances may be a few hundredths of an Å off its own minimum, or still the last one's. One k-point can split bonds that should be equal, by as much as 6% for a soft centre in a narrow gap, and so a splitting of that size doesn't show a real distortion. A guest's move off its site may be false too. Orbitals are Kohn–Sham ones at the supercell's one k-point, which misses the band edges, and count from that functional's own valence-band top with no correction for the cell's charge, so they aren't transition levels. The nearest atoms needn't all be bonded.", "host_band_edges_on_r²SCAN's_structure_with_the_mean_potentials_aligned": {"r²SCAN": {"valence_band_top_eV": 0.0, "conduction_band_bottom_eV": 1.45}, "HSE06": {"valence_band_top_eV": -0.2, "conduction_band_bottom_eV": 1.65}}, "host_static_permittivity_in_r²SCAN_principal_values": [11.8, 11.8, 11.8], "r²SCAN": {"moments_and_shares": "within VASP's atomic spheres", "nearest_atoms_of_the_replaced_atom_Å": {"As": [2.45, 2.45, 2.46, 2.45]}, "by_charge": {"+1": {"is_settled": false, "nearest_atoms_Å": {"As": [2.87, 2.88, 3.16, 3.17], "Ga": [3.51, 3.53, 3.57, 3.59]}, "guest_off_its_site_Å": 1.07, "largest_move_of_a_host_atom_Å": 0.89, "the_cell's_moment_μB": 0, "highest_filled_orbital": {"eV": -0.17, "percent_on_the_guest": 3}, "lowest_empty_orbital": {"eV": 0.58, "percent_on_the_guest": 7}}, "0": {"nearest_atoms_Å": {"As": [2.92, 2.92, 3.09, 3.1], "Ga": [3.6, 3.63, 3.65]}, "guest_off_its_site_Å": 0.89, "largest_move_of_a_host_atom_Å": 0.95, "percent_of_the_trapped_carrier_on_the_guest": 8}, "-1": {"nearest_atoms_Å": {"As": [2.97, 3.0, 3.03, 3.03], "Ga": [3.54, 3.7], "Al": [3.63]}, "guest_off_its_site_Å": 0.76, "largest_move_of_a_host_atom_Å": 1.31, "the_cell's_moment_μB": 0, "highest_filled_orbital": {"eV": 0.36, "percent_on_the_guest": 6}, "lowest_empty_orbital": {"eV": 2.06, "percent_on_the_guest": 3}}}}, "HSE06": {"moments_and_shares": "Hirshfeld's and Voronoi's, in our DFT code", "nearest_atoms_of_the_replaced_atom_Å": {"As": [2.45, 2.45, 2.46, 2.45]}, "by_charge": {"+1": {"nearest_atoms_Å": {"As": [2.88, 2.88, 3.13, 3.14], "Ga": [3.51, 3.52, 3.56, 3.58]}, "guest_off_its_site_Å": 1.08, "largest_move_of_a_host_atom_Å": 0.9, "the_cell's_moment_μB": 0, "highest_filled_orbital": {"eV": -0.27, "percent_on_the_guest": 3}, "lowest_empty_orbital": {"eV": 0.88, "percent_on_the_guest": 6}}, "0": {"nearest_atoms_Å": {"As": [2.92, 2.93, 3.09, 3.1], "Ga": [3.6, 3.61, 3.65]}, "guest_off_its_site_Å": 0.91, "largest_move_of_a_host_atom_Å": 0.9, "the_cell's_moment_μB": 1, "moment_on_the_guest_μB": 0.08, "highest_filled_orbital": {"eV": 0.28, "percent_on_the_guest": 5}, "lowest_empty_orbital": {"eV": 1.08, "percent_on_the_guest": 7}}, "-1": {"nearest_atoms_Å": {"As": [2.99, 3.0, 3.0, 3.04], "Ga": [3.51, 3.67], "Al": [3.59]}, "guest_off_its_site_Å": 0.79, "largest_move_of_a_host_atom_Å": 1.32, "the_cell's_moment_μB": 0, "highest_filled_orbital": {"eV": 0.3, "percent_on_the_guest": 6}, "lowest_empty_orbital": {"eV": 2.42, "percent_on_the_guest": 4}}}}, "DD-RSH-CAM": {"moments_and_shares": "Hirshfeld's and Voronoi's, in our DFT code", "nearest_atoms_of_the_replaced_atom_Å": {"As": [2.45, 2.45, 2.45, 2.45]}, "by_charge": {"+1": {"nearest_atoms_Å": {"As": [2.88, 2.88, 3.13, 3.14], "Ga": [3.5, 3.51, 3.55, 3.57]}, "guest_off_its_site_Å": 1.1, "largest_move_of_a_host_atom_Å": 0.91, "the_cell's_moment_μB": 0, "highest_filled_orbital": {"eV": -0.25, "percent_on_the_guest": 3}, "lowest_empty_orbital": {"eV": 1.04, "percent_on_the_guest": 6}}, "0": {"nearest_atoms_Å": {"As": [2.93, 2.93, 3.09, 3.1], "Ga": [3.59, 3.61, 3.65]}, "guest_off_its_site_Å": 0.92, "largest_move_of_a_host_atom_Å": 0.91, "the_cell's_moment_μB": 1, "moment_on_the_guest_μB": 0.08, "highest_filled_orbital": {"eV": 0.3, "percent_on_the_guest": 5}, "lowest_empty_orbital": {"eV": 1.23, "percent_on_the_guest": 7}}, "-1": {"nearest_atoms_Å": {"As": [2.99, 3.01, 3.01, 3.03], "Ga": [3.5, 3.67], "Al": [3.58]}, "guest_off_its_site_Å": 0.8, "largest_move_of_a_host_atom_Å": 1.34, "the_cell's_moment_μB": 0, "highest_filled_orbital": {"eV": 0.31, "percent_on_the_guest": 6}, "lowest_empty_orbital": {"eV": 2.5, "percent_on_the_guest": 4}}}}}, "structure": {"host": {"relaxed_in": "r²SCAN", "relaxed_by": "our DFT code", "cell": {"a": 4.014, "c": 5.669}, "sites": [["Ga", "1a", 0, 0, 0], ["Al", "1c", 0.5, 0.5, 0.5], ["As", "2g", 0, 0.5, 0.2507]], "starting_structure": "an ordered model of a disordered alloy, made by putting other elements into a structure from the Materials Project or the Crystallography Open Database and relaxing it with the learned potential PET-OMat"}, "defect_in_r²SCAN": {"supercell_vectors_Å": [[-4.014, -8.028, -5.669], [4.014, -8.028, 5.669], [-8.028, 4.014, 5.669]], "the_16_nearest_atoms_from_the_guest_by_charge_Å": {"+1, not settled": [["As", -0.05, 2.77, 0.75], ["As", -0.06, -2.78, 0.72], ["As", -2.02, -0.03, -2.43], ["As", 1.93, -0.02, -2.51], ["Ga", 2.05, 2.14, 1.87], ["Ga", 2.05, -2.2, 1.84], ["Ga", -2.17, 2.13, 1.87], ["Ga", -2.17, -2.17, 1.86], ["As", 1.92, -0.03, 3.1], ["As", -2.01, -0.03, 3.13], ["Al", 3.88, -0.01, -1.09], ["Al", -4.04, -0.02, -1.13], ["Al", 0.02, 4.13, -1.19], ["Al", 0.04, -4.2, -1.17], ["As", 3.93, 2.0, 0.33], ["As", 3.95, -2.05, 0.29]], "0": [["As", -0.03, 2.72, 1.05], ["As", -0.04, -2.76, 0.97], ["As", 1.99, -0.07, -2.37], ["As", -2.05, -0.08, -2.32], ["Ga", 2.06, 2.08, 2.09], ["Ga", -2.15, 2.06, 2.07], ["Ga", 2.05, -2.2, 2.06], ["Ga", -2.14, -2.18, 2.06], ["As", 1.95, -0.07, 3.31], ["As", -2.02, -0.07, 3.35], ["Al", 3.91, -0.04, -0.9], ["Al", 0.01, 4.04, -0.92], ["Al", -4.04, -0.08, -0.96], ["Al", 0.03, -4.18, -0.9], ["As", 3.94, 1.95, 0.54], ["As", -4.03, 1.91, 0.5]], "-1": [["As", -0.12, 2.75, 1.11], ["As", 2.04, 0.63, -2.1], ["As", -0.17, -2.49, 1.71], ["As", -2.24, 0.53, -1.97], ["Ga", 1.94, -1.59, 2.49], ["Al", -0.14, -3.6, -0.42], ["Ga", -2.27, -1.53, 2.48], ["Al", 3.88, 0.61, -0.54], ["Ga", 1.87, 2.66, 2.43], ["Ga", 1.91, -1.4, -3.39], ["Ga", -2.17, 2.64, 2.37], ["As", 3.83, -1.43, 0.89], ["As", 1.86, 0.56, 3.72], ["Ga", -2.23, -1.45, -3.3], ["Al", -4.18, 0.54, -0.56], ["As", 1.84, -3.4, -1.9]]}}}, "notes": {"on all the methods": ["Charges from +1 to −1 were calculated, in a supercell of 48 atoms whose images lie 10.6 Å apart. There, at one mean-value k-point, away from Γ, VASP relaxed 51 defect structures with PBEsol, and then, with r²SCAN, the best at each charge that the defect held. A relaxation stops, often at its first step in the second functional, once it is predicted to gain under 4 meV more in the first or 8 meV in the second (16 after its first step), and that gain is counted. One that runs out of steps may have up to 50 meV left. The size correction (after Kumagai and Oba) uses a static permittivity of 11.8. Of the structures in PBEsol, 36 began from random distortions, at charges of +1, 0 and −1. Where PBEsol left other forms near the best there, the lowest few were relaxed in r²SCAN too. Last, three in PBEsol began from the best structure of a nearby charge. That stage found no clearly lower state that is counted. Since the first supercell's size can decide between close structures, six more of them, at charges of +1, 0 and −1, were relaxed in r²SCAN in a larger one too. No clearly lower state came of that.", "This Ba has no valence electron left to give once the defect's charge is −1, so at +1 the further holes are on the host's atoms.", "Only the nearest neighbours are listed, so longer bonds may be left out.", "Every value leaves out spin–orbit coupling, which in r²SCAN narrows the host's gap by 0.10 eV (7%).", "The host was relaxed with its symmetry kept. On a coarser k-mesh that both codes took, VASP's gap with the supercell's PAW files differs from our DFT code's in HSE06 by −0.003 eV (−0.2%), and in DD-RSH-CAM by −0.003 eV (−0.2%).", "DD-RSH-CAM's share of exact exchange comes from the electronic permittivity in r²SCAN, and wasn't made self-consistent. Fitted to the screening in the random-phase approximation on r²SCAN's bands, its inverse range is 1.20 Å⁻¹.", "The search can still miss a lower structure. In 91 settled defects of a random sample, twelve further random starting structures at each charge that they held lowered the least energy at some Fermi level by over 0.1 eV in 11, in r²SCAN's first supercell. The median of those falls was 0.4 eV (17% of the gap), and the largest 1.9 eV. Counting unstable charges too, 27 of 424 states fell by over 0.1 eV. This record's values include no such further random structures.", "To scale any error here, 0.1 eV is 5.4% of this crystal's gap in HSE06. The tests and other runs of ours that the methods' notes cite mostly used earlier builds of the programs."], "on r²SCAN": ["Aligned by the mean electrostatic potential, HSE06's valence-band top lies 0.20 eV below r²SCAN's, and its conduction-band bottom 0.19 eV above r²SCAN's, whose gap is 1.45 eV with the supercell's settings. Unless it is said below, a deep level stays put while those edges move, so its depth changes by that edge's shift.", "With r²SCAN, VASP also relaxed the states that are stable or nearly so in a larger supercell, of 96 atoms whose images lie 13.9 Å apart, and corrected them likewise. That changed their energies by +0.32 eV at +1, +0.13 eV at 0, +0.14 eV at 0 with the hole trapped and +0.07 eV at −1. In that cell they and the perfect crystal were last relaxed with four k-points in place of one, which by itself changed their energies by up to 0.03 eV, except that a state with a trapped or a widely spread carrier kept one, and takes that change from a state without it. The results include those changes, while the structures and the relaxation that follows a capture are the first cell's. Any other charge takes the change of the nearest one that was repeated without a trapped carrier. Counting from the valence-band top, the first cell alone gave (+1/0) unsettled at 0.51 eV; (0/−1) at 0.94 eV.", "At the level (0/−1) the hole is localised on and around one As (one with 1 Al, 1 Ba and 2 Ga neighbours). Its energy is taken from the orbital that it empties, in the distorted cell with that orbital filled, since r²SCAN would spread it out, and moves with the valence-band top from r²SCAN to HSE06.", "At a charge of −1, it has 4 As at 2.97 to 3.03 Å and 1 Ga at 3.54 Å, where Al had 4 As at 2.45 Å, and lies 0.8 Å off the site, and one As atom has moved 1.3 Å away from the defect's site. At a charge of +1, it has 4 As at 2.87 to 3.17 Å, where Al had 4 As at 2.45 Å, and lies 1.1 Å off the site, and 2 As atoms have moved 0.8 to 0.9 Å away from the defect's site. At a charge of 0 the defect has the localised hole. 28% of its orbital is on one As, with 25% on another As and 8% on one Ba, up to 5.5 Å away. The first As's bond to Al, of 2.34 Å, lengthens by 0.02 Å, its 2 bonds to Ga, of 2.40 Å, lengthen by 0.04 Å, and its bond to Ba, of 2.97 Å, shortens by 0.05 Å. The As moves 0.44 Å relative to those neighbours.", "These energies put the crystal 4 meV per atom above its competing phases of other formulas, which is within the functional's error, so it is taken as level with them, which narrows the chemical potentials' range or fixes them.", "The following capture's numbers are only for information, and aren't settled, since the carrier is loosely trapped, and in an earlier test in GaN such a one's emission came out 0.8 eV too low, or 23% of its gap. At a charge of 0 the defect can capture an electron from the conduction-band bottom, which frees 0.97 eV. The atoms then move, by 9.2 amu^½ Å in mass-weighted distance, and give 0.29 eV to phonons, so the emission peaks at 0.68 eV. Of that relaxation, 0.05 eV is the correction for the cell's size, mostly for the ions' polarisation beyond it. The motion and its forces are only those within the cell. By the forces that set off that motion, the phonons' mean energy is 19 meV, and so the Huang–Rhys factor is 15. That makes the band 0.17 eV wide at half its height in the cold, and 0.29 eV at 300 K. The two states' parabolas cross 0.41 eV up, which is the classical barrier to capture without light. Any error in HSE06's gap passes into these energies.", "The energy at a charge of +1 turns on whether one of its orbitals shifts with a band edge from r²SCAN to HSE06, so neither that nor its levels are settled. Whether a charge more positive than 0 is stable isn't known, since that turns on an energy that this method can't give.", "These numbers aren't settled, and are only for information. With the Fermi level at the valence-band top, the formation energy came out at 3.19 eV at a charge of +1. Counted from the valence-band top, the runs put the level (+1/0) at 0.32 eV.", "The supercell's shape and volume were held, and the strain around this Ba reaches its images, so the formation energies may be too high or too low.", "In GaN, two holes that spread as far over their neighbours as this one still came out about 0.2 eV too deep, or 6% of its gap, in the larger supercell.", "The chemical potentials rest on energies at 0 K in r²SCAN, by our DFT code, of the elements, the host and any competing phases, each relaxed within its symmetry and searched for lower magnetic states in small cells. Those phases were picked from lists of known and predicted crystals by earlier calculations and learned potentials' estimates, so one may have been missed. Unmeasured cells that seem to be only the host with a little of the guest weren't counted."], "on HSE06": ["Our DFT code then relaxed the perfect cell and four of the defect's structures in HSE06, on the same lattice. The perfect cell's atoms hardly moved. The valence-band top and the gap of 1.85 eV are HSE06's by our DFT code for the crystal's own cell, whose atoms were relaxed likewise, but on a k-mesh and with its symmetry kept. That hardly changed the gap.", "At each structure's end our DFT code searched for a lower electronic state, with the net spin free. The atoms were held in that search, so it can miss a state that is lower only once they have moved. For the states that count it found none more than 0.03 eV lower.", "With r²SCAN, VASP also relaxed the states that are stable or nearly so in a larger supercell, of 96 atoms whose images lie 13.9 Å apart, and corrected them likewise. That changed their energies by +0.32 eV at +1, +0.14 eV at 0 and +0.07 eV at −1. In that cell they and the perfect crystal were last relaxed with four k-points in place of one, which by itself changed their energies by up to 0.03 eV, except that a state with a trapped or a widely spread carrier kept one, and takes that change from a state without it. HSE06 wasn't run in that cell, and its energies at those charges are given the same changes. Any other charge takes the change of the nearest one that was repeated without a trapped carrier. Where its own hole is spread and not trapped, that state takes the change of the one without it.", "As the Fermi level rises through the gap, the defect's charge goes from +1 to 0, then −1. (+1/0) lies 0.27 eV above the valence-band top and 1.58 eV below the conduction-band bottom. (0/−1) lies 0.75 eV above the valence-band top and 1.10 eV below the conduction-band bottom.", "Counting from the valence-band top, the study from r²SCAN's energies, in the same gap, has (+1/0) unsettled at 0.32 eV; (0/−1) at 0.88 eV. That study's energy at a charge of 0 isn't plain r²SCAN's, whose self-interaction tends to spread a carrier. The trapped hole's energy is taken from its orbital, as calculated in the same structure without that carrier. Not all of that study's levels are settled.", "At a charge of −1, it has 4 As at 2.99 to 3.04 Å, 1 Ga at 3.51 Å and 1 Al at 3.59 Å, where Al had 4 As at 2.45 Å, and lies 0.8 Å off the site, and one As atom has moved 1.3 Å away from the defect's site. At a charge of 0, with one unpaired electron and 53% of the atoms' spin on two As, it has 4 As at 2.92 to 3.10 Å, where Al had 4 As at 2.45 Å, and lies 0.9 Å off the site, and 2 As atoms have moved 0.9 Å away from the defect's site. At a charge of +1, it has 4 As at 2.88 to 3.14 Å and 1 Ga at 3.51 Å, where Al had 4 As at 2.45 Å, and lies 1.1 Å off the site, and 2 As atoms have moved 0.8 to 0.9 Å away from the defect's site.", "The defect's own relaxation in HSE06 gained 0.02 eV at +1, 0.01 eV at 0 and 0.01 eV at −1. With self-interaction taken out, the study in r²SCAN traps a hole 0.88 eV from the valence-band top, at a charge of 0. Methods can differ by half an eV or more on such a carrier, even on one structure.", "At a charge of 0 the defect can capture an electron from the conduction-band bottom, which frees 1.10 eV. The atoms then move, by 10.9 amu^½ Å in mass-weighted distance, and give 0.32 eV to phonons, so the emission peaks at 0.78 eV. Of that relaxation, 0.05 eV is the correction for the cell's size, mostly for the ions' polarisation beyond it. The motion and its forces are only those within the cell. By the forces that set off that motion, the phonons' mean energy is 18 meV. That makes the band 0.18 eV wide at half its height in the cold, and 0.31 eV at 300 K. The two states' parabolas cross 0.48 eV up, which is the classical barrier to capture without light. Any error in HSE06's gap passes into these energies. Stiff modes rule the phonons' mean energy, and far softer ones the atoms' motion, so that Huang–Rhys factor can't be trusted. This hybrid's light, as it's calculated here, wasn't checked against measurement. This capture's relaxation rests on one k-point in the first supercell, and has no usable check on more. "], "on DD-RSH-CAM": ["Our DFT code then relaxed the perfect cell and four of the defect's structures in DD-RSH-CAM, on the same lattice. The perfect cell's atoms moved by up to 0.01 Å, which gained 0.01 eV, and the defect's structures were given the same moves beforehand. The valence-band top and the gap of 2.01 eV are DD-RSH-CAM's by our DFT code for the crystal's own cell, whose atoms were relaxed likewise, but on a k-mesh and with its symmetry kept. That narrowed the gap by 0.01 eV. DD-RSH-CAM's share of exact exchange falls from 100% at short range to 10% at long range, which is the inverse of the crystal's electronic permittivity, and is half way between at 0.4 Å.", "At each structure's end our DFT code searched for a lower electronic state, with the net spin free. The atoms were held in that search, so it can miss a state that is lower only once they have moved. For the states that count it found none more than 0.03 eV lower.", "With r²SCAN, VASP also relaxed the states that are stable or nearly so in a larger supercell, of 96 atoms whose images lie 13.9 Å apart, and corrected them likewise. That changed their energies by +0.32 eV at +1, +0.14 eV at 0 and +0.07 eV at −1. In that cell they and the perfect crystal were last relaxed with four k-points in place of one, which by itself changed their energies by up to 0.03 eV, except that a state with a trapped or a widely spread carrier kept one, and takes that change from a state without it. DD-RSH-CAM wasn't run in that cell, and its energies at those charges are given the same changes. Any other charge takes the change of the nearest one that was repeated without a trapped carrier. Where its own hole is spread and not trapped, that state takes the change of the one without it.", "As the Fermi level rises through the gap, the defect's charge goes from +1 to 0, then −1. (+1/0) lies 0.36 eV above the valence-band top and 1.65 eV below the conduction-band bottom. (0/−1) lies 0.83 eV above the valence-band top and 1.18 eV below the conduction-band bottom.", "Counting from the valence-band top, the study from r²SCAN's energies, in HSE06's gap of 1.8 eV, has (+1/0) unsettled at 0.32 eV; (0/−1) at 0.88 eV. That puts (0/−1) 0.97 eV below HSE06's conduction-band bottom. That study's energy at a charge of 0 isn't plain r²SCAN's, whose self-interaction tends to spread a carrier. The trapped hole's energy is taken from its orbital, as calculated in the same structure without that carrier. Not all of that study's levels are settled.", "At a charge of −1, it has 4 As at 2.99 to 3.03 Å, 1 Ga at 3.50 Å and 1 Al at 3.58 Å, where Al had 4 As at 2.45 Å, and lies 0.8 Å off the site, and one As atom has moved 1.3 Å away from the defect's site. At a charge of 0, with one unpaired electron and 54% of the atoms' spin on two As, it has 4 As at 2.93 to 3.10 Å, where Al had 4 As at 2.45 Å, and lies 0.9 Å off the site, and 2 As atoms have moved 0.9 Å away from the defect's site. At a charge of +1, it has 4 As at 2.88 to 3.14 Å and 2 Ga at 3.50 Å, where Al had 4 As at 2.45 Å, and lies 1.1 Å off the site, and 2 As atoms have moved 0.9 Å away from the defect's site.", "The defect's own relaxation in DD-RSH-CAM gained 0.03 eV at +1, 0.01 eV at 0 and 0.01 eV at −1. With self-interaction taken out, the study in r²SCAN traps a hole 0.88 eV from the valence-band top, at a charge of 0. Methods can differ by half an eV or more on such a carrier, even on one structure.", "At a charge of 0 the defect can capture an electron from the conduction-band bottom, which frees 1.18 eV. The atoms then move, by 11.1 amu^½ Å in mass-weighted distance, and give 0.32 eV to phonons, so the emission peaks at 0.86 eV. Of that relaxation, 0.05 eV is the correction for the cell's size, mostly for the ions' polarisation beyond it. The motion and its forces are only those within the cell. By the forces that set off that motion, the phonons' mean energy is 18 meV. That makes the band 0.18 eV wide at half its height in the cold, and 0.31 eV at 300 K. The two states' parabolas cross 0.57 eV up, which is the classical barrier to capture without light. Any error in DD-RSH-CAM's gap passes into these energies. Stiff modes rule the phonons' mean energy, and far softer ones the atoms' motion, so that Huang–Rhys factor can't be trusted. This hybrid's light, as it's calculated here, wasn't checked against measurement. This capture's relaxation rests on one k-point in the first supercell, and has no usable check on more. "]}, "run_times": ["HSE06 single point, with a search for lower states, in our DFT code, 2 runs (48 atoms): 100 to 110 s each on 8 vCPUs (AMD EPYC, Intel Xeon).", "HSE06 relaxation, with a search for lower states, in our DFT code, 5 runs (48 atoms): 65 to 255 s each on 8 vCPUs (AMD EPYC).", "HSE06 band edges of the host in our DFT code (4 atoms): 5 s on 16 vCPUs (AMD EPYC).", "HSE06 relaxation of the host's own cell in our DFT code (4 atoms): 9 s on 8 vCPUs (AMD EPYC).", "HSE06 band edges of the host in our DFT code (4 atoms): 15 s on 8 vCPUs (Intel Xeon).", "DD-RSH-CAM single point, with a search for lower states, in our DFT code, 2 runs (48 atoms): 131 to 183 s each on 8 vCPUs (AMD EPYC, Intel Xeon).", "DD-RSH-CAM relaxation, with a search for lower states, in our DFT code, 5 runs (48 atoms): 120 to 428 s each on 8 vCPUs (AMD EPYC, Intel Xeon).", "DD-RSH-CAM band edges of the host in our DFT code (4 atoms): 6 s on 16 vCPUs (AMD EPYC).", "DD-RSH-CAM relaxation of the host's own cell in our DFT code (4 atoms): 11 s on 8 vCPUs (AMD EPYC).", "DD-RSH-CAM band edges of the host in our DFT code (4 atoms): 22 s on 8 vCPUs (Intel Xeon).", "HSE06 single point of a reference in our DFT code, 2 runs (1 atoms): 9 to 11 s each on 8 vCPUs (AMD EPYC).", "r²SCAN single point, with a search for lower states, in our DFT code, 4 runs (48 atoms): 27 to 97 s each on 8 vCPUs (AMD EPYC, Intel Xeon).", "r²SCAN single point of a reference in our DFT code, 2 runs (1 atoms): 2 to 6 s each on 8 vCPUs (AMD EPYC, Intel Xeon)."]}